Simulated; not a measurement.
{"formula": "IrPd3In4", "space_group": "P4/mmm", "property": "Bader charges", "method": {"name": "r²SCAN, with Bader's analysis of the density", "program": "our DFT code", "known_error": "In our tests on over 100 crystals, our DFT code's and VASP's mean charges of an element differed by 0.01 e in the median, and by about 0.3 e at most, in perchlorates, where our DFT code's match a calculation with all the electrons."}, "notes": ["Sites are numbered by element in the order of the structure's list, and are given only where an element's atoms differ by 0.05 e or more.", "A Bader charge is not an oxidation state: in a salt it's usually smaller, and in an alloy it also counts how the atoms share the space.", "Our own script averages the atoms' charges, and gives any maximum of the density on a bond between two like atoms of a non-metal or metalloid to those atoms.", "Electrons between the atoms, as in an electride, count as an atom's unless the density has a maximum there.", "The values leave out spin–orbit coupling."], "structure": {"cell": {"a": 3.152, "c": 13.882}, "sites": [["Ir", "1a", 0, 0, 0], ["Pd", "1b", 0, 0, 0.5], ["Pd", "2g", 0, 0, 0.2499], ["In", "2h", 0.5, 0.5, 0.1238], ["In", "2h", 0.5, 0.5, 0.3755]], "relaxed_in": "r²SCAN", "starting_structure": "a calculated one from the Alexandria database"}, "values": {"mean_charges_e": {"Ir": -0.96, "Pd": -0.6, "In": 0.69}, "charges_of_unlike_sites_e": {"In1": 0.77, "In2": 0.61}, "mean_basin_volumes_Å3": {"Ir": 20.5, "Pd": 18.3, "In": 15.6}}, "ground_state": {"method": "r²SCAN", "program": "our DFT code", "energy_above_hull_meV_per_atom": 34, "magnetic_order": "none"}, "run_times": {"this_property": ["Our DFT code, r²SCAN single point with Bader charges (8 atoms, 676 k-points): 22 s on 4 vCPUs (AMD EPYC)."]}}